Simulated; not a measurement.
{"formula": "W3MoS8", "space_group": "P-6m2", "property": "band gap under pressure", "method": {"name": "r²SCAN+rVV10, from cells of slightly less and more volume with the shape and atoms relaxed, at 0 K", "program": "dft", "known_error": "In our tests of r²SCAN on nine mostly stiff crystals without moments, the gap's dE/d ln V was on average 1.0 eV from the measured one and its dE/dP 7 meV per GPa, though a soft crystal's error per GPa can be many times that."}, "notes": ["Its molecules, chains or layers are only weakly bound to one another, so the modulus, and any slope per GPa, is rough.", "The slopes leave out spin–orbit coupling, which can change them."], "caution": "Some of these results are doubtful; see the notes after them.", "structure": {"cell": {"a": 3.171, "c": 24.954}, "sites": [["W", "1a", 0, 0, 0], ["W", "2h", "1/3", "2/3", 0.2503], ["Mo", "1b", 0, 0, 0.5], ["S", "2g", 0, 0, 0.1876], ["S", "2g", 0, 0, 0.3129], ["S", "2h", "1/3", "2/3", 0.0626], ["S", "2h", "1/3", "2/3", 0.4376]], "relaxed_in": "r²SCAN+rVV10", "starting_structure": "a calculated one from the Alexandria database"}, "values": {"gap_slope_with_pressure_meV_per_GPa": -32.1, "gap_slope_with_log_volume_eV": 1.32, "least_direct_gap_slope_with_log_volume_eV": -0.82, "hydrostatic_bulk_modulus_GPa": 41.2}, "ground_state": {"method": "r²SCAN+rVV10", "program": "dft", "energy_above_hull_meV_per_atom": 0, "band_gap_eV": 0.95, "band_gap_with_spin_orbit_eV": 0.93, "magnetic_order": "none"}, "notes_on_the_results": {"notes": ["With 2% less and more volume (steps of 0.02 in ln V), and the shape and atoms relaxed, the pressure changes by +0.94 and −0.71 GPa, which is a bulk modulus of 41.2 GPa. Each 1% of volume changes a by 0.10% and c by 0.80%.", "The r²SCAN+rVV10 gap changes by −30 meV when squeezed and by +23 meV when stretched, so dE/d ln V is 1.32 eV and dE/dP is −32.1 meV per GPa.", "The least direct gap changes by +16 meV when squeezed and by −17 meV when stretched, so its dE/d ln V is −0.82 eV and its dE/dP is 19.9 meV per GPa.", "A slope of under 1 eV in the volume is within the method's error, so even its sign is unsure.", "The remaining notes are on the crystal's structure and ground state.", "The crystal's relaxation began in space group P3m1 with 12 atoms in the primitive cell, and ended within 0.03 Å of the higher symmetry of space group P-6m2.", "At its size, the gap in r²SCAN+rVV10 is typically 20 to 40% too narrow, by our tests, and can be under half the real one."]}, "run_times": {"this_property": ["r²SCAN+rVV10 relaxation in a fixed cell, 5 runs (12 atoms, 288 k-points): from 9 s (1 step) to 20 s (4 steps) on 16 vCPUs (AMD EPYC), summing to 69 s.", "r²SCAN+rVV10 single point with band energies, 3 runs (12 atoms, 200 k-points, bands at 31 k-points): 18 to 20 s each on 4 vCPUs (AMD EPYC), summing to 58 s.", "Together these used 22 vCPU-minutes."]}}